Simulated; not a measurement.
{"material": "amorphous Si₈₄B₁₆ oxide", "family": "silicate glasses and oxynitrides", "design": {"base": "Si", "second": "B", "second_percent": 16, "third": null, "third_percent": 0, "fourth": null, "fourth_percent": 0, "nitrogen": 0}, "nominal_atomic_percent": {"B": 5.48, "O": 65.75, "Si": 28.77}, "method": "One cell of this glass, which learned potentials quenched from the melt and DFT then relaxed. One cell's values scatter about the glass's. Springs kept the hot anions from pairing. So fast a quench leaves more disorder than a real glass has, and the composition may really crystallise or unmix. VASP then calculated the cells in r²SCAN+rVV10 at one k-point, without spin. A cell counts as relaxed if no force is over 0.15 eV/Å. A learned potential proposes how the ions follow a strain or a field, and directions in which it slides are pinned. That can leave one cell's modulus a fifth too high. The moduli are Voigt's averages, an upper bound. Neighbours are counted within 1.32 times the cation's usual distance to its three nearest anions, and their means are over the cations. The mean bond length averages each kind of bond's median. The formation energy is from the elements' crystals and molecules, whose runs had their own cutoff and k-meshes, with no correction. The electrons' responses are plain r²SCAN's. The spectrum is of independent electrons on a finer mesh, with the empty bands raised by HSE06's shift. Tauc's line is fitted where α is 30,000 to 200,000 per cm, and no gap is given where it ends well below the cells' lowest transitions. The index is at 633 nm, from ε∞ in a finite field, with that spectrum's dispersion.", "check_against_measurements": {"summary": "Against measurements on dense films and bulk glasses of oxides and oxynitrides, this method's mean error, and its root-mean-square error in a change, were: density 1% low and 5% (45 cases); Young's modulus 18% low and 21% (29 cases); index 1% high and 3% (34 cases); dielectric constant κ 3% low and 37% (76 cases); Tauc gap 13% low and 23% (31 cases, and 1 with no value). Over amorphous materials of all sorts, they were 1% high and 2% for 50 bond lengths, and 1% high and 13% for 53 coordination numbers. No formation energy or thermal conductivity was compared.", "properties": {"density": {"bar": "met", "least_change_taken_as_resolved": "12%"}, "Young's modulus": {"bar": "missed, with an error in a change of 21% (23% among films), against a bar of 11% and 64% for predicting no change", "least_change_taken_as_resolved": "26%"}, "refractive index": {"bar": "missed, with an error in a change of 4.1% among films, against a bar of 3.5% and 19% for predicting no change", "least_change_taken_as_resolved": "7%"}, "dielectric constant κ": {"bar": "missed, with an error in a change of 37% (45% among films), against a bar of 15% and 90% for predicting no change", "least_change_taken_as_resolved": "57%"}, "Tauc gap": {"bar": "missed, with an error in a change of 23%, against a bar of 9% and 39% for predicting no change", "least_change_taken_as_resolved": "26%"}, "mean bond length": {"bar": "missed, with an error in a change of 2.7% among films, against a bar of 2% and 22% for predicting no change", "least_change_taken_as_resolved": "4%"}, "mean coordination number": {"bar": "missed, with an error in a change of 13% (15% among films), against a bar of 10% and 69% for predicting no change", "least_change_taken_as_resolved": "17%"}}}, "atoms_in_the_cell": {"B": 6, "O": 67, "Si": 29}, "density_g_per_cm3": 2.218, "youngs_modulus_gpa": 51.157, "mean_coordination": 3.829, "mean_bond_length_angstrom": 1.585, "formation_energy_ev_per_atom": -2.908, "static_dielectric_constant": 3.747, "refractive_index": 1.471, "tauc_gap_ev": 8.54, "bulk_modulus_gpa": 25.203, "shear_modulus_gpa": 22.018, "electronic_dielectric_constant": 2.143, "hse06_gap_between_levels_at_gamma_ev": 7.447, "failures": [], "structure_from_the_learned_potential": {"cubic_cell_side_angstrom": 11.36, "positions_angstrom": {"B": [[2.003, 3.017, 7.297], [6.724, 1.984, 0.306], [7.491, 7.008, 10.341], [10.33, 0.693, 1.659], [1.641, 9.4, 2.282], [1.7, 2.957, 3.006]], "O": [[0.788, 6.112, 1.48], [1.556, 8.072, 9.051], [0.581, 10.271, 10.234], [4.635, 11.277, 3.919], [5.838, 0.922, 8.418], [7.07, 10.636, 2.934], [7.554, 5.643, 10.28], [2.572, 8.888, 1.412], [6.679, 1.32, 4.428], [3.888, 6.767, 2.214], [10.138, 6.811, 2.915], [2.006, 10.469, 3.091], [10.054, 1.866, 2.296], [5.494, 10.103, 10.117], [1.419, 3.548, 1.808], [10.101, 3.517, 9.1], [3.935, 8.87, 3.66], [2.288, 3.536, 6.071], [5.062, 5.118, 10.441], [7.099, 3.827, 4.373], [7.413, 10.041, 0.446], [2.779, 10.59, 5.57], [10.442, 1.481, 7.462], [2.878, 5.731, 9.003], [2.96, 2.82, 3.514], [1.204, 10.306, 7.719], [10.258, 0.968, 10.056], [8.538, 7.775, 9.888], [0.71, 2.507, 3.811], [3.65, 0.496, 9.73], [7.98, 5.347, 2.47], [0.213, 5.878, 8.772], [7.046, 2.526, 6.661], [6.42, 7.68, 10.85], [5.144, 8.995, 1.235], [8.612, 5.981, 4.883], [0.487, 4.296, 10.821], [3.372, 3.201, 9.869], [6.916, 3.327, 0.096], [3.489, 5.148, 4.393], [8.766, 8.59, 5.4], [6.396, 3.582, 8.906], [9.008, 11.139, 6.039], [0.467, 8.71, 2.414], [8.771, 6.986, 7.441], [1.124, 3.621, 8.151], [2.624, 1.887, 7.759], [10.772, 6.795, 5.88], [8.203, 1.719, 8.874], [6.635, 10.229, 5.487], [7.459, 1.31, 1.232], [10.457, 8.879, 8.484], [5.883, 6.252, 3.976], [4.797, 3.003, 5.398], [1.834, 6.728, 6.764], [1.384, 1.495, 10.181], [10.122, 4.219, 3.521], [5.773, 1.284, 10.98], [0.864, 8.886, 5.529], [5.308, 4.5, 2.481], [2.802, 5.136, 0.213], [1.219, 6.782, 4.034], [0.239, 0.096, 5.574], [7.982, 9.428, 7.753], [9.425, 11.038, 1.694], [0.133, 0.527, 0.944], [9.831, 1.983, 4.945]], "Si": [[1.341, 4.773, 0.76], [0.594, 9.366, 8.892], [9.198, 7.097, 5.884], [2.752, 1.781, 9.387], [6.371, 2.672, 5.216], [7.813, 11.115, 1.585], [10.22, 0.826, 6.004], [10.475, 2.655, 3.631], [6.497, 4.404, 10.299], [0.349, 7.101, 2.678], [0.896, 7.279, 5.553], [4.49, 5.724, 3.265], [3.332, 10.336, 4.072], [3.52, 4.791, 10.18], [6.662, 4.951, 3.308], [9.261, 5.572, 3.443], [0.283, 0.437, 10.696], [0.132, 4.324, 9.232], [8.949, 8.278, 8.424], [1.637, 6.592, 8.385], [1.269, 10.332, 6.106], [6.232, 11.164, 4.207], [8.063, 9.846, 6.169], [9.781, 1.939, 8.861], [3.391, 3.589, 4.881], [6.121, 9.202, 11.321], [6.828, 2.196, 8.207], [3.948, 8.374, 2.1], [5.241, 0.312, 9.805]]}}, "structure_relaxed_by_dft": {"cubic_cell_side_angstrom": 11.346, "positions_angstrom": {"B": [[1.993, 3.016, 7.282], [6.721, 1.97, 0.311], [7.492, 6.994, 10.335], [10.326, 0.685, 1.676], [1.626, 9.413, 2.262], [1.696, 2.943, 3.003]], "O": [[0.781, 6.114, 1.475], [1.569, 8.071, 9.039], [0.58, 10.259, 10.24], [4.634, 11.255, 3.895], [5.817, 0.928, 8.385], [7.075, 10.606, 2.943], [7.561, 5.629, 10.279], [2.558, 8.895, 1.391], [6.673, 1.308, 4.435], [3.877, 6.765, 2.189], [10.127, 6.816, 2.931], [2.001, 10.481, 3.071], [10.031, 1.85, 2.32], [5.503, 10.088, 10.089], [1.413, 3.553, 1.815], [10.077, 3.51, 9.09], [3.898, 8.857, 3.648], [2.29, 3.54, 6.059], [5.065, 5.105, 10.442], [7.097, 3.811, 4.331], [7.415, 10.011, 0.447], [2.772, 10.593, 5.559], [10.436, 1.456, 7.479], [2.878, 5.722, 9.0], [2.96, 2.784, 3.51], [1.207, 10.319, 7.722], [10.236, 0.969, 10.077], [8.534, 7.77, 9.88], [0.703, 2.502, 3.813], [3.642, 0.493, 9.726], [7.971, 5.355, 2.445], [0.21, 5.883, 8.761], [7.049, 2.548, 6.65], [6.415, 7.663, 10.845], [5.128, 9.002, 1.225], [8.592, 5.971, 4.879], [0.484, 4.292, 10.805], [3.373, 3.195, 9.847], [6.918, 3.317, 0.114], [3.473, 5.129, 4.352], [8.763, 8.58, 5.396], [6.397, 3.576, 8.907], [8.98, 11.135, 6.032], [0.457, 8.715, 2.403], [8.77, 6.971, 7.438], [1.113, 3.626, 8.134], [2.601, 1.877, 7.747], [10.765, 6.775, 5.864], [8.187, 1.698, 8.863], [6.613, 10.202, 5.489], [7.45, 1.283, 1.237], [10.457, 8.874, 8.468], [5.87, 6.236, 3.955], [4.801, 3.009, 5.386], [1.842, 6.713, 6.756], [1.374, 1.499, 10.17], [10.106, 4.221, 3.511], [5.779, 1.281, 10.948], [0.864, 8.878, 5.545], [5.299, 4.495, 2.44], [2.8, 5.123, 0.22], [1.232, 6.793, 4.022], [0.225, 0.094, 5.564], [7.974, 9.412, 7.749], [9.428, 11.006, 1.696], [0.151, 0.535, 0.966], [9.817, 2.005, 4.971]], "Si": [[1.333, 4.77, 0.762], [0.604, 9.366, 8.891], [9.191, 7.082, 5.879], [2.744, 1.776, 9.375], [6.375, 2.672, 5.202], [7.816, 11.078, 1.591], [10.2, 0.829, 6.01], [10.454, 2.658, 3.642], [6.501, 4.393, 10.303], [0.347, 7.108, 2.671], [0.903, 7.27, 5.548], [4.478, 5.714, 3.233], [3.319, 10.335, 4.058], [3.523, 4.781, 10.175], [6.653, 4.941, 3.275], [9.243, 5.574, 3.436], [0.283, 0.44, 10.702], [0.121, 4.324, 9.216], [8.952, 8.268, 8.418], [1.644, 6.588, 8.378], [1.266, 10.332, 6.108], [6.226, 11.139, 4.205], [8.049, 9.831, 6.166], [9.763, 1.928, 8.868], [3.388, 3.576, 4.865], [6.115, 9.188, 11.302], [6.821, 2.196, 8.191], [3.93, 8.372, 2.081], [5.236, 0.311, 9.779]]}}, "run_times": ["melt and quench on the learned potential PET-MAD-S 1.6, 6 runs (97 to 102 atoms): 2,787 to 5,733 s each on 4 vCPUs (AMD EPYC, Intel Xeon).", "r²SCAN+rVV10 relaxation in VASP, 6 runs (97 to 102 atoms): 210 to 390 s each on 16 vCPUs (AMD EPYC, Intel Xeon).", "r²SCAN response to a field in VASP, 4 runs (97 to 102 atoms): 854 to 2,209 s each on 16 vCPUs (AMD EPYC, Intel Xeon).", "r²SCAN response to a field in VASP (again, by damped steps, as the Born charges had missed their sum rule), 3 runs (97 to 102 atoms): 1,022 to 3,538 s each on 16 vCPUs (AMD EPYC, Intel Xeon).", "r²SCAN+rVV10 force constants in VASP, 4 runs (97 to 102 atoms): 629 to 827 s each on 16 vCPUs (AMD EPYC, Intel Xeon).", "r²SCAN+rVV10 elastic constants in VASP, 6 runs (97 to 102 atoms): 660 to 965 s each on 16 vCPUs (AMD EPYC, Intel Xeon).", "HSE06 levels in VASP, 4 runs (97 to 102 atoms): 113 to 166 s each on 16 vCPUs (AMD EPYC, Intel Xeon).", "r²SCAN optical spectrum in VASP, 4 runs (97 to 102 atoms): 359 to 608 s each on 16 vCPUs (AMD EPYC, Intel Xeon)."]}